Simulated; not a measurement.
{"film": "Cu", "face": "Cu(111)", "precursor": "[Cu(Me-amd)]2", "co_reactants": ["O2"], "abbreviations": {"HMe-amd": "N,N'-dimethylacetamidine, C4H10N2", "Me-amd": "N,N'-dimethylacetamidinate, C4H9N2"}, "about": "A calculated cycle of thermal atomic layer deposition (ALD), in growth on one face of the film itself, so it says nothing of nucleation on another material. Its values are calculated, and use a measurement only where they say so. The precursor and the process may never have been tried, and volatility wasn't calculated. * marks an adsorbed species, (g) a gas and (s) a solid. Formulas show which atoms are joined, and no multiple bonds.", "caveat": "In rev-vdW-DF2's tests of this slab with Cl, CO and an adatom, a finer k-mesh than the energies' moved an energy of adsorption by up to 0.02 eV (1.4%), a wider cell (where the site was the same) by 0.03 eV (2.2%), and more held layers by 0.04 eV (3.0%), where the percentages are of those energies' mean size.", "series": ["Thermal ALD on Cu(111) with O2, in which the metal's precursor changes", "Thermal ALD on Cu(111) from [Cu(Me-amd)]2, in which the co-reactant changes", "Thermal ALD from [Cu(Me-amd)]2 and O2, in which the film or its face changes"], "conditions": "[Cu(Me-amd)]2 at 10 Pa for 2 s, then O2 at 100 Pa for 10 s, each followed by 5 s in vacuum. Single Cu(Me-amd) units are in equilibrium with larger molecules, which are taken to land as such units with no barrier.", "method": {"slab": "The slab was cut from the crystal at rev-vdW-DF2's lattice (a = 3.608 Å), and is 6.2 Å thick, with its lowest 50% of atoms held.", "dft": "Plane-wave PAW DFT in our DFT code. Each adsorbed fragment and each step was calculated alone on a slab about 11 to 14 Å wide. Learned potentials proposed poses and paths, and rev-vdW-DF2 gave the structures and the adsorbates' harmonic vibrations. r²SCAN+rVV10, optB88-vdW and RPBE are single points on those. optB88-vdW is close kin to rev-vdW-DF2, so their agreement shows little. RPBE has no dispersion, and can leave a molecule unbound on those structures, which acts as a false barrier to its landing, so its kinetics means little for bulky precursors.", "network": "The steps were listed by rule: the loss of each ligand, the scissions of small fragments, chosen transfers of H and of ligands, and the ways to volatile products. A step outside that list may be faster. A metal complex or silane that any of our cycles doses is taken only in the pose in which it lands, even where a step makes it on the face. Some have a form that is lower by 0.2 to about 2 eV, so such a step can be far too slow. A larger ligand breaks down only by the one or two routes that a rough search with the learned potential PET-MAD found easiest, and takes H in one order. That choice matters: for one Ru precursor, adding other cycles' carbon fragments cut the growth 7 to 600 times, and the precursor's own deposition thousands of times.", "rates": "Harmonic transition-state theory, on the adsorbates' own modes less a saddle's lowest, with those under 50 cm⁻¹ raised to that, and ideal gases with their full entropy. There's no tunnelling, and equivalent paths count once. Diffusion and a molecule's landing in its adsorbed state are assumed to have no barrier. An atom joins or leaves a solid, with no barrier, as a bare adatom. On a flat face a lone one usually lies well above the solid, so the last ligand may leave more easily at a real step or island. A metal atom can also do so with one of the face's O, as at a kink, and in a further run with one halogen. Either can give etching, which may or may not be real. Where DFT's layers of a compound film's own elements, or of Al or Zn, gather into islands, atoms also pass straight between those and the solids, which can speed etching as well as growth, though a step's values are a lone adatom's. Other atoms first have to leave theirs.", "simulation": "Our own mean-field rate equations, with 15 sites a nm² and nothing fitted to measurements, ran from the clean face for up to 100 cycles. Residues can go on building up for thousands, so even a growth that isn't marked as still changing may later fall, or stop. By-products never return, one with a metal, Si or B but no C or H leaves no faster than its vapour pressure in that functional allows (where it isn't also a reactant, and the calculated solids and 100 Pa of O2 can make it up; RPBE's is often many powers of ten above the others', and can give false etching), and the face keeps its structure. In a cycle, residues stay on top and block the face, and a solid that their chemical potentials favour is only noted. The precursor was also run by itself, on the steps that all its cycles on this face share, and once more with its metal's carbides, nitrides, oxides and phosphides free to grow and one atomic layer of the film within reach. Any carbon of its own can also become graphite, with no barrier, in a third such run, and in no other. In those three its own O, and its N except on a nitride, are crowded as its other fragments are. No other solid has a surface of its own, so the model can miss the growth of an oxide that ends a real window. The cycles ended sooner only where they repeated exactly, or were very slow to integrate. Any others are marked as still changing if their deposit varied by over 5% plus 0.005 atoms a nm² in the last 30, unless they swing. A swing's mean can depend on the time steps. Bare foreign adatoms that are under 1e-20 a site name no solid, unless the face also holds islands of them, or bare carbon chains.", "crowding": "A fragment's binding weakens as in DFT's layers of it, or of one with the same two or more atoms other than H, and steeply beyond the densest, which a small cell can make too sharp for a large ligand. Any other, and NH3, is raised by the layer's spreading pressure times its van der Waals footprint, and if it's volatile by at most its binding. Any attraction in DFT's layers is left out, unless single atoms gather into islands. A gas with a calculated vapour pressure counts as volatile above 1e-4 Pa, a sharp switch that can itself start or stop the growth. Only this cycle's own layers lend their curves, so another cycle on this face may crowd the same fragment differently. A molecule that may lie on top of the layer takes almost no room, so one that evaporates slowly can pile up past a layer. A metal complex's saddle is raised as its reactants are, and any other by the mean of its two sides. There are no hydrogen bonds between unlike species, so NH3 and H2O are hindered too much. In 5678 of our rev-vdW-DF2 calculations of a fragment or a saddle in a layer of another, made after this rule was chosen, the mean rise was 0.52 eV, and 0.80 eV by this rule, whose mean error was 0.50 eV (77% of the rises' mean size). 40% of those layers were of O, CO, Cl or F, and 75% on pure metals. A full layer can jam, since a step's products need their whole size in it, which can give a false lack of growth. Growth can be very sensitive to those sizes: making one residue 7% smaller cut one cycle's a hundredfold, and giving fragments that differ only in H their own sizes, in place of one, moved some onsets by over 200 K, in several functionals alike. The model also assumes that H crowds only H, that bare metal atoms crowd only each other, that a co-reactant's own O, N, halogen, Si, B, Al or Zn species crowd only each other (but for O beside a halide or oxide precursor), and that all the rest crowd each other. In DFT's layers those groups do crowd each other. The assumption stands in for a real layer's defects and for reactions on top of it, so the groups' amounts can add up to more than a real face holds. One further run has a single group. Where a layer was calculated in two cells, and its lone fragment binds more strongly in the wider one than in the narrower, that gain is left out, as is any smaller repulsion."}, "checks_against_measurements": ["This model missed our pass mark against published processes (70% of each outcome right, and temperatures within 50 K, better than guessing their median and 75% in order). So did an earlier version, whose cases guided its changes. It ran at its own doses, on flat faces, and is fitted to no case, but wasn't built blind to any. Growth counted, self-limited or not, at any temperature that the paper tried, unless one foreign solid stayed favoured. The figures are rev-vdW-DF2's. Its new cases are too few for a pass. Of 6 processes that grew the metal, it grew it in 3, but all of those are just old cases with one more dose. In 6 that grew an oxide or a nitride, it grew no metal, but nothing else either. For 7 precursors, its temperatures of decomposition were a mean 219 K from the published ones (42% of the absolute temperature; +162 K with its sign), or 120 K (23%; +40 K) if their carbon can become graphite, against 85 K for guessing their median. Many of the published ones are only upper bounds, and one is disputed. On the old cases, which are no test of the changes, it grew the metal in 19 of the 24 that did (RPBE in 4, and rev-vdW-DF2 in 2 if every adsorbate crowds every other), and wrongly in 3 of the 11 that didn't. It was off by 78 K (16%; +58 K) in 18 lowest reported temperatures of growth, against 47 K for guessing, and by 267 K (50%; +255 K) in 8 of decomposition, or 126 K (24%; +37 K) with graphite, against 86 K. Temperatures outside 50 to 650 °C count as those ends, and without graphite 9 of the 15 precursors didn't decompose below 650 °C. Most of the processes that grew the metal burn the ligands of Ru, Rh or Ir, and none confirms the model's growth from a chloride, or of a silicide or an aluminide.", "The model also missed our pass mark on published processes for Co, Cu, Ni, Pt, W and four nitrides, with no silicide or aluminide among them. They were listed beforehand, but the model was then changed after runs on closely related cycles, and a few weren't calculated. In rev-vdW-DF2 it grew the metal in 13 of 15 that did (7 if every adsorbate crowds every other, and 4 in RPBE), though two of those were only a Cu precursor's own decomposition. The count stayed at 13 until more of nitrogen's steps were added, which made it 14, but that came after these results had been seen, so the gain is no test. It grew the metal in just 2 of 12 more that had been set aside as poorer tests. It grew a conducting nitride in 2 of 10 that did, and only from 450 °C. Of 28 that gave an oxide, another nitride or nothing, it wrongly grew the conductor in 11 (4 with that crowding), and nothing in 14. With O₂ or O₃ as the only co-reactant, all 12 processes of Co, Cu, Ni and W really gave oxides, but it gave the metal in 7. It was off by a mean 122 K (23% of the absolute temperature; +89 K with its sign) in 11 lowest reported temperatures of growth, most of all on the nitrides, against 79 K for guessing their median. In 11 temperatures of decomposition, many only bounds and none on Cu or Ni, it was off by 264 K (51%; +264 K), or 135 K (26%; +84 K) with graphite, against 66 K. Those figures count as 650 °C the 2 that didn't grow below that, and the 7 that didn't decompose (1 with graphite).", "Against the tabulated enthalpies of 26 whole reactions of 12 precursors (halides, carbonyls and RuO₄), for each molecule of precursor, the mean absolute error was 1.57 eV (47% of the mean size) in rev-vdW-DF2, 1.59 (47%) in r²SCAN+rVV10, 1.94 (57%) in optB88-vdW and 1.76 (52%) in RPBE. Every one was too far uphill in every method, so the methods' spread doesn't show this error. VASP repeated three of them in all but RPBE, and was a further 0.05 to 0.36 eV uphill (2% to 13% of the error). In rev-vdW-DF2, 93 differences between them of over 0.3 eV (5.1 on average) were 15% off, and 95% had the right sign. So rev-vdW-DF2 missed our pass mark (0.5 eV and 15%). For 3 that burn two precursors' ligands, the mean absolute error was 5.53 eV (8.9% of the mean size) in rev-vdW-DF2, 4.46 (7.1%) in r²SCAN+rVV10, 5.67 (9.1%) in optB88-vdW and 4.88 (7.8%) in RPBE. So rev-vdW-DF2 missed our pass mark (the same).", "Against 15 barriers of small molecules on Ru, Rh, Ir and NiAl, derived from measurements (three are those of functionals that match molecular beams, one of them RPBE), the mean absolute error was 0.41 eV (46% of the mean size) in rev-vdW-DF2, 0.50 (55%) in r²SCAN+rVV10, 0.35 (39%) in optB88-vdW and 0.16 (18%) in RPBE. On average rev-vdW-DF2 put the 7 from the gas 0.56 eV (77%) too low, the 5 splittings on the surface 0.29 eV (31%) too low and the 3 recombinations 0.28 eV (22%) too high. In rev-vdW-DF2, 29 differences between them of over 0.2 eV (0.87 on average) were 58% off, and 86% had the right sign. So rev-vdW-DF2 missed our pass mark (0.2 eV and 25%, with differences under 50% off and 85% right in sign). RPBE met it. Trends between faces are barely tested. No measured case had a halogen, a precursor or a large ligand, or was on Mo or a silicide.", "Against 9 binding energies of H, O and small molecules on Ru, Rh and Ir, derived from measurements, the mean absolute error was 0.33 eV (29% of the mean size) in rev-vdW-DF2, 0.49 (43%) in r²SCAN+rVV10, 0.33 (29%) in optB88-vdW and 0.29 (25%) in RPBE. In rev-vdW-DF2, all of them were too strong. RPBE's error is mostly that of NH₃ and two alkanes, which it binds too weakly or not at all. In rev-vdW-DF2, 7 differences between them of over 0.2 eV (0.61 on average) were 25% off, and 100% had the right sign. So rev-vdW-DF2 missed our pass mark (0.2 eV and 25%, with differences under 50% off and 85% right in sign). Trends between faces are barely tested. No measured case had a halogen, a precursor or a large ligand, or was on Mo or a compound."], "this_network": {"fragments": 96, "steps": {"with a saddle": 183, "with no saddle on their lowest proposed path": 2, "with an estimated top": 1}, "layers": 17}, "how_steps_are_given": "Each functional's list is the reaction energy and the barrier (electronic, in eV), and log10 of the rate constant per second at 200, 300 and 400 °C. All are for the bare face, and count from reactants that lie apart, so crowding changes them. A rate is the constant times each reactant's coverage, and a landing's is for one site at its dose's pressure. The bonds and the prefactor are rev-vdW-DF2's, and the prefactor goes with the electronic barrier at 300 °C. The lists of fastest steps rank only scissions, chosen transfers and desorption, and not additions or most other reverse steps, which may be faster.", "cycle": {"simulation": "rev-vdW-DF2's at 150 °C", "outcome": "unlimited growth, with solid Cu3N (which is unstable to its elements at 300 °C, and so stands for an impure film) favoured", "its last cycle's balance for each Cu atom, to two figures, without traces but with side reactions, which an endless supply of gas can make huge": "0.5 [Cu(Me-amd)]2(g) + 0.41 O2(g) → Cu(s) + 0.42 HMe-amd(g) + 0.47 CH3NC(CH3)NCO(g) + 0.11 CH3NC(CH3)NCH2(g) + 0.2 H2(g) + 0.34 H2O(g)", "route": "One closed route along that cycle's net flows, for one unit of Cu. Others run beside it, so its net reaction needn't be the balance.", "net": {"reaction": "1/2 [Cu(Me-amd)]2(g) + 1/8 O2(g) → Cu(s) + 3/4 HMe-amd(g) + 1/4 CH3NC(CH3)NCO(g)", "electronic energy, and free energy at 200, 300 and 400 °C with each gas at 1 bar, in eV": {"rev-vdW-DF2": [-0.8, -1.18, -1.26, -1.34], "r²SCAN+rVV10": [-0.92, -1.31, -1.39, -1.47], "optB88-vdW": [-0.74, -1.13, -1.21, -1.29], "RPBE": [-0.81, -1.2, -1.28, -1.36]}, "agreement": "The functionals agree on the sign at 300 °C, where they differ by up to 0.18 eV, or 14% of its mean size.", "by_other_methods": {"about": "Enthalpy at 298 K, partly from measurement. The gases and the solid's free atoms are in each method, in Gaussians, with rev-vdW-DF2's vibrations. The atoms condense by their elements' measured enthalpies of sublimation (CRC Handbook, 2000), and a compound forms from its elements in rev-vdW-DF2. It has no spin–orbit coupling, whose lowering of a heavy atom would put deposition further downhill. No rate or simulation uses it. Against the tabulated enthalpies of 12 reductions of gaseous halides and oxides by H₂, the mean absolute error was 0.46 eV (20% of the mean size) in ωB97M-V, 0.55 (23%) in ωB97M(2) and 0.35 (15%) in CCSD(T). So ωB97M-V missed our pass mark (0.5 eV and 15%). On the 26 reactions by which the slabs' methods were checked, the mean absolute error was 0.72 eV (21% of the mean size) in ωB97M-V, 0.85 (25%) in ωB97M(2) and 0.32 (9.4%) in CCSD(T). On the 3 that burn ligands, the mean absolute error was 1.68 eV (2.7% of the mean size) in ωB97M-V, 1.68 (2.7%) in ωB97M(2) and 0.32 (2.1%) in CCSD(T) (on the 1 that gave a value). No scored case had Rh or Ir.", "enthalpy_at_25_°C_eV": {"CCSD(T)": -0.35, "ωB97M-V": -0.8, "ωB97M(2)": -0.44}}}, "doses": [{"dose": "[Cu(Me-amd)]2", "sum": "1/2 [Cu(Me-amd)]2(g) + 1/4 O* → Cu(s) + 3/4 HMe-amd(g) + 1/4 CH3NC(CH3)NCO(g)", "steps": [{"step": "[Cu(Me-amd)]2(g) → 2 Cu(Me-amd)*", "times": "1/2", "rev-vdW-DF2": [-1.47, 0.0, 3.7, 3.6, 3.6], "r²SCAN+rVV10": [-2.26, 0.0, 3.7, 3.6, 3.6], "optB88-vdW": [-1.63, 0.0, 3.7, 3.6, 3.6], "RPBE": [0.97, 0.97, -12.7, -10.7, -9.3]}, {"step": "Cu(Me-amd)* → Cu* + Me-amd*", "rev-vdW-DF2": [0.08, 0.15, 11.3, 11.5, 11.7], "r²SCAN+rVV10": [0.14, 0.2, 10.7, 11.0, 11.3], "optB88-vdW": [0.07, 0.13, 11.4, 11.6, 11.8], "RPBE": [-0.04, 0.13, 11.5, 11.7, 11.9], "bonds_at_the_saddle": "Cu–N 2.87 Å", "log10_prefactor": 12.8}, {"step": "Me-amd* → CH3NC(CH3)NCH2* + H*", "times": "1/4", "rev-vdW-DF2": [0.62, 1.21, 1.4, 3.4, 4.8], "r²SCAN+rVV10": [0.46, 1.18, 1.7, 3.6, 5.0], "optB88-vdW": [0.7, 1.29, 0.6, 2.7, 4.2], "RPBE": [0.85, 1.39, -0.5, 1.8, 3.4], "bonds_at_the_saddle": "C–H 1.85 Å", "log10_prefactor": 14.0}, {"step": "CH3NC(CH3)NCH2* + O* → CH3NC(CH3)NCH2O*", "times": "1/4", "rev-vdW-DF2": [-0.73, 0.26, 9.6, 10.1, 10.5], "r²SCAN+rVV10": [-0.62, 0.42, 7.8, 8.7, 9.3], "optB88-vdW": [-0.75, 0.19, 10.2, 10.6, 10.9], "RPBE": [-0.84, 0.2, 10.1, 10.6, 10.9], "bonds_at_the_saddle": "C–O 2.30 Å", "log10_prefactor": 12.3}, {"step": "CH3NC(CH3)NCH2O* → CH3NC(CH3)NCHO* + H*", "times": "1/4", "rev-vdW-DF2": [-0.34, 0.81, 5.9, 7.2, 8.1], "r²SCAN+rVV10": [-0.35, 0.88, 5.2, 6.6, 7.6], "optB88-vdW": [-0.32, 0.84, 5.6, 7.0, 7.9], "RPBE": [-0.48, 0.8, 6.1, 7.3, 8.2], "bonds_at_the_saddle": "C–H 1.58 Å", "log10_prefactor": 14.4}, {"step": "CH3NC(CH3)NCHO* → CH3NC(CH3)NCO* + H*", "times": "1/4", "rev-vdW-DF2": [0.73, 1.25, 2.1, 4.2, 5.6], "r²SCAN+rVV10": [0.66, 1.25, 2.2, 4.2, 5.7], "optB88-vdW": [0.81, 1.35, 1.1, 3.3, 4.9], "RPBE": [0.8, 1.33, 1.3, 3.5, 5.1], "bonds_at_the_saddle": "C–H 1.70 Å", "log10_prefactor": 15.2}, {"step": "CH3NC(CH3)NCO* → CH3NC(CH3)NCO(g)", "times": "1/4", "rev-vdW-DF2": [1.22, 1.22, 5.9, 8.0, 9.5], "r²SCAN+rVV10": [1.67, 1.67, 1.1, 4.1, 6.2], "optB88-vdW": [1.26, 1.26, 5.4, 7.7, 9.2], "RPBE": [-0.22, 0.0, 13.0, 13.1, 13.1], "log10_prefactor": 18.7}, {"step": "Me-amd* + H* → HMe-amd*", "times": "3/4", "rev-vdW-DF2": [-0.02, 0.79, 5.1, 6.5, 7.5], "r²SCAN+rVV10": [0.19, 0.92, 3.7, 5.3, 6.5], "optB88-vdW": [-0.05, 0.83, 4.6, 6.1, 7.2], "RPBE": [-0.26, 0.82, 4.7, 6.2, 7.3], "bonds_at_the_saddle": "N–H 1.51 Å", "log10_prefactor": 13.4}, {"step": "HMe-amd* → HMe-amd(g)", "times": "3/4", "rev-vdW-DF2": [1.0, 1.0, 7.5, 9.1, 10.3], "r²SCAN+rVV10": [1.24, 1.24, 4.8, 7.0, 8.4], "optB88-vdW": [1.09, 1.09, 6.5, 8.3, 9.6], "RPBE": [-0.1, 0.0, 13.0, 13.1, 13.1], "log10_prefactor": 17.9}, {"step": "Cu* → Cu(s)", "reaction_energy_eV": {"rev-vdW-DF2": -0.81, "r²SCAN+rVV10": -0.97, "optB88-vdW": -0.76, "RPBE": -0.7}}]}, {"dose": "O2", "sum": "1/8 O2(g) → 1/4 O*", "steps": [{"step": "O2(g) → O2*", "times": "1/8", "rev-vdW-DF2": [-0.99, 0.0, 5.2, 5.1, 5.1], "r²SCAN+rVV10": [-1.16, 0.0, 5.2, 5.1, 5.1], "optB88-vdW": [-1.06, 0.0, 5.2, 5.1, 5.1], "RPBE": [-0.18, 0.0, 3.2, 3.0, 2.9]}, {"step": "O2* → 2 O*", "times": "1/8", "rev-vdW-DF2": [-2.51, 0.09, 12.3, 12.4, 12.5], "r²SCAN+rVV10": [-2.81, 0.12, 12.0, 12.2, 12.4], "optB88-vdW": [-2.51, 0.08, 12.4, 12.6, 12.6], "RPBE": [-2.35, 0.13, 11.9, 12.1, 12.3], "bonds_at_the_saddle": "O–O 1.74 Å", "log10_prefactor": 13.3}]}]}, "competing_reactions": {"fastest_steps_of_each_reactant_and_ligand": {"Cu(Me-amd)*": [{"step": "Cu(Me-amd)* → Cu* + Me-amd*", "values": "as above"}, {"step": "Cu(Me-amd)* + H* → Cu* + HMe-amd*", "note": "Its top is the highest of several saddles.", "rev-vdW-DF2": [0.05, 0.77, 6.0, 7.3, 8.3], "r²SCAN+rVV10": [0.33, 0.94, 4.1, 5.8, 7.0], "optB88-vdW": [0.02, 0.79, 5.6, 7.1, 8.1], "RPBE": [-0.3, 0.68, 6.8, 8.1, 8.9], "bonds_at_the_saddle": "Cu–N 1.99 Å, N–H 1.57 Å", "log10_prefactor": 14.1}, {"step": "Cu(Me-amd)* + O* → Cu(CH3NC(CH3)NCH2)* + OH*", "rev-vdW-DF2": [0.03, 0.8, 5.9, 7.1, 8.0], "r²SCAN+rVV10": [-0.05, 0.95, 4.2, 5.7, 6.8], "optB88-vdW": [0.13, 0.82, 5.6, 6.9, 7.8], "RPBE": [-0.08, 0.76, 6.3, 7.5, 8.3], "bonds_at_the_saddle": "C–H 1.46 Å, H–O 1.15 Å", "log10_prefactor": 14.1}, {"step": "Cu(Me-amd)* → Cu(Me-amd)(g)", "rev-vdW-DF2": [3.0, 3.0, -11.6, -6.2, -2.5], "r²SCAN+rVV10": [3.62, 3.62, -18.2, -11.6, -7.1], "optB88-vdW": [3.09, 3.09, -12.6, -7.0, -3.2], "RPBE": [1.47, 1.47, 4.7, 7.2, 9.0], "log10_prefactor": 20.2}], "O2*": [{"step": "O2* → 2 O*", "values": "as above"}, {"step": "O2* → O2(g)", "rev-vdW-DF2": [0.99, 0.99, 6.3, 8.0, 9.2], "r²SCAN+rVV10": [1.16, 1.16, 4.5, 6.6, 8.0], "optB88-vdW": [1.06, 1.06, 5.6, 7.4, 8.7], "RPBE": [0.18, 0.18, 13.0, 13.1, 13.1], "log10_prefactor": 16.8}], "Me-amd*": [{"step": "Me-amd* + O* → CH3NC(CH3)NCH2* + OH*", "rev-vdW-DF2": [0.05, 0.86, 4.6, 5.9, 6.9], "r²SCAN+rVV10": [-0.04, 0.98, 3.3, 4.9, 6.0], "optB88-vdW": [0.12, 0.91, 4.1, 5.5, 6.5], "RPBE": [0.27, 0.97, 3.5, 5.0, 6.1], "bonds_at_the_saddle": "C–H 1.45 Å, H–O 1.16 Å", "log10_prefactor": 13.5}, {"step": "Me-amd* → CH3NC(CH3)NCH2* + H*", "values": "as above"}]}, "the_precursor_alone": {"about": "One dose and purge of the precursor on the clean face at 400 °C, in rev-vdW-DF2's simulation.", "gases_given_off_less_taken_up_per_nm2": {"CH3NC(CH3)NCH2(g)": 120000, "[Cu(Me-amd)]2(g)": -120000, "HMe-amd(g)": 120000, "H2(g)": 2400, "CH3CHNCH3(g)": 78, "HCN(g)": 76, "CH3NCCH2(g)": 0.046}, "left_on_each_nm2": {"CN*": 2.0}, "one_of_its_routes": "[Cu(Me-amd)]2(g) → 2 Cu(s) + HMe-amd(g) + CH3NC(CH3)NCH2(g)", "steps": [{"step": "[Cu(Me-amd)]2(g) → 2 Cu(Me-amd)*", "values": "as above"}, {"step": "Cu(Me-amd)* → Cu* + Me-amd*", "times": "2", "values": "as above"}, {"step": "Me-amd* → CH3NC(CH3)NCH2* + H*", "values": "as above"}, {"step": "Me-amd* + H* → HMe-amd*", "values": "as above"}, {"step": "HMe-amd* → HMe-amd(g)", "values": "as above"}, {"step": "CH3NC(CH3)NCH2* → CH3NC(CH3)NCH2(g)", "rev-vdW-DF2": [1.54, 1.54, 2.7, 5.4, 7.3], "r²SCAN+rVV10": [2.03, 2.03, -2.5, 1.1, 3.6], "optB88-vdW": [1.55, 1.55, 2.6, 5.3, 7.2], "RPBE": [0.09, 0.09, 13.0, 13.1, 13.1], "log10_prefactor": 19.0}, {"step": "Cu* → Cu(s)", "times": "2", "values": "as above"}]}, "by_thermodynamics": {"about": "Each reactant's most favourable overall reaction by itself or with the film, whatever its rate, among the calculated solids and this network's gases, by rev-vdW-DF2's free energy at 300 °C.", "[Cu(Me-amd)]2": {"reaction": "[Cu(Me-amd)]2(g) → 2 Cu(s) + 7/2 C(s) + 2 N2(g) + 9/2 CH4(g)", "electronic energy, and free energy at 200, 300 and 400 °C with each gas at 1 bar, in eV": {"rev-vdW-DF2": [-3.66, -7.67, -8.4, -9.12], "r²SCAN+rVV10": [-4.01, -8.01, -8.75, -9.47], "optB88-vdW": [-3.77, -7.77, -8.5, -9.22], "RPBE": [-4.33, -8.33, -9.06, -9.79]}, "agreement": "The functionals agree on the sign at 300 °C, where they differ by up to 0.66 eV, or 8% of its mean size."}, "O2": {"reaction": "4 Cu(s) + O2(g) → 2 Cu2O(s)", "electronic energy, and free energy at 200, 300 and 400 °C with each gas at 1 bar, in eV": {"rev-vdW-DF2": [-2.82, -2.08, -1.93, -1.79], "r²SCAN+rVV10": [-2.95, -2.21, -2.06, -1.92], "optB88-vdW": [-3.21, -2.47, -2.33, -2.18], "RPBE": [-1.99, -1.24, -1.1, -0.95]}, "agreement": "The functionals agree on the sign at 300 °C, where they differ by up to 1.23 eV, or 66% of its mean size."}}, "decomposition_in_the_gas": {"method": "Single points in Gaussian bases in our DFT code, on PBE0-D3(BJ) structures, for the single steps that a search with the learned potential OrbMol-v2 found likeliest. Saddles have transition-state theory's rates, and bonds that break without one a ceiling, from rejoining at every collision. The rates are for 10 Pa of the vapour in 100 Pa of N2, and are forward ones alone, so less is lost where the products rejoin. Surfaces, chains and routes of several steps aren't counted, and can be far faster. Against 5 measured rates of silanes' and aluminium alkyls' eliminations at high pressure, the rates were off by a mean factor of 18.1 in ωB97M-V, 19.8 in PBE0-D3(BJ) and 86.0 in r²SCAN-D4. As free-energy barriers, in ωB97M-V, 8 differences between them of over 0.2 eV (0.68 on average) were 29% off, and 100% had the right sign. So ωB97M-V missed our pass mark (tenfold, with differences under 50% off and 85% right in sign). No transition metal's rate was checked, nor the slowing at low pressure. These rates aren't in the simulation.", "[Cu(Me-amd)]2": {"fastest_at_400_°C": "Cu(Me-amd) → CuH + CH3NC(CH3)NCH2", "doubts": ["These are the rates of the route through single Cu(Me-amd) alone, and neither the vapour's rate nor a ceiling on it: at 300 °C it's mostly oligomers, which may decompose far faster by themselves."], "log10 of the calculated channels' forward rate per second at 200, 300 and 400 °C": {"ωB97M-V": [-14.0, -7.5, -3.3], "PBE0-D3(BJ)": [-16.1, -9.0, -4.3], "r²SCAN-D4": [-18.1, -10.8, -6.0], "ωB97M(2)": [-18.1, -10.6, -5.7], "CCSD(T)": [-17.8, -10.3, -5.5]}, "notes_on_the_results": {"doubts": ["The splitting of Cu2(Me-amd)2 isn't counted as decomposition. In ωB97M-V, under 0.1% of the formula units in 10 Pa are single Cu(Me-amd) at 100 °C, and under 0.1% at 400 °C. The total lacks their reactions with each other, and the oligomers' own channels."]}}, "O2": {"fastest_at_400_°C": "O2 → 2 O", "log10 of a ceiling on the calculated channels' forward rate per second at 200, 300 and 400 °C": {"ωB97M-V": [-48.3, -38.7, -32.0], "PBE0-D3(BJ)": [-49.1, -39.4, -32.5], "r²SCAN-D4": [-51.4, -41.2, -34.1], "ωB97M(2)": [-47.9, -38.4, -31.7], "CCSD(T)": [-45.8, -36.6, -30.2]}}}}, "simulated_growth": {"about": "Simulated every 25 °C. Growth is the metal's atoms a nm² in the last cycle, and counts from 0.15. It's unlimited, as in chemical vapour deposition, if it's over 30 or if a dose of the precursor by itself still deposits over a quarter as much after 200 to 1,900 s of it, on the shared steps, which lack any traps or routes that this cycle's add. That deposit may then still be changing, by tenfold or more. What one reactant deposits otherwise is named at about that share, and etching is a net loss of the metal. Such rates assume an endless supply of gas. Self-limited growth needn't be saturated, since the cycle may clear the residues that stop a reactant by itself. A window is where growth is self-limited, the metal's share of the deposit is within 9 at.% of the film's, the precursor doesn't go on depositing with its residues, and no foreign solid is named. One is named only if it's favoured at the end of every dose (in unlimited growth, of the precursor's), among the elements and the incomplete set of compounds, nearly all binary, that were calculated. The face also has to hold over one atom a nm² of each of its foreign elements, even if only in whole ligands, so a solid may be favoured within a window too. Of several, the one that gains most for each of its atoms is named, though another may be more stable. All four functionals put every checked deposition from a halide, a carbonyl or RuO4 too far uphill, by about half of its enthalpy's mean size, so a lack of growth, or etching, may be false even where they agree.", "doubt": "With O2 or O3 alone, all 12 checked published processes of Co, Cu, Ni and W gave oxides, which can't grow in these cycles, so the growth of metallic Cu is probably false. As the precursor lands, a ligand already lets go of much of its hold on the metal, so its binding includes that, and its first barriers aren't those of the whole molecule. Whether a search finds such a form is partly chance, and can make similar precursors' binding differ by over 2 eV. The precursor's carbon has no sink in the model's main runs, so any that stays shuts the face, and limits the growth by assumption. A lack of deposition by the precursor alone, or a window's upper end, is therefore no sign that it's stable. In the other limit, if its carbon can also become graphite with no barrier, which may be too easy, the precursor alone first goes on depositing at 125 °C in rev-vdW-DF2. Only bare C atoms and chains become graphite, so any other fragments can jam the face, and delay that by over 100 K. Near or below the simulated amounts of N* and O*, DFT's layers rebuild the face or react, so their saturation is unsure, and a real face may go on reacting.", "rev-vdW-DF2": {"outcomes": {"50 to 125 °C": "no growth of Cu, with solid CuO favoured", "150 °C": "unlimited growth, with solid Cu3N (which is unstable to its elements at 300 °C, and so stands for an impure film) favoured", "175 to 375 °C": "unlimited growth", "400 to 525 °C": "unlimited growth, with solid C favoured", "550 to 650 °C": "unlimited growth"}, "°C": [100, 150, 200, 250, 300, 350, 400], "Cu in a cycle": [0, 11, 140, 2300, 23000, 120000, 240000], "Cu from the precursor alone, with no sink for its carbon": [0.11, 6.2, 170, 2400, 23000, 120000, 240000], "Cu from the precursor alone, if its residues can form solids, and its carbon graphite, with no barrier": [0.11, 6.2, 170, 2400, 23000, 120000, 240000], "still_changing_in_the_last_cycle": "150 to 200 °C", "C left in broken ligands by its first dose": [0.28, 2.1, 1.2, 0.32, 0.34, 1.1, 2.0], "at_125_°C_where_the_cycles_give_no_growth": {"left_on_each_nm2": {"O*": 8.9, "N*": 2.4, "CuO(Me-amd)*": 1.1, "CH3NC(CH3)NC*": 0.28}, "most_limiting_step": "CH3NC(CH3)NC* → CH3CNCH3* + CN*, in the dose and purge of O2. Its barrier on the bare face is 1.36 eV. Made ten times faster both ways, it raises the growth a few cycles later from 2.2e-06 to 4.1e-06, the most of 1 tried that pile up no residue. Over the last 20 of 200 more cycles the mean growth is 3.9e-06 with that haste, and 2.2e-06 without."}}, "r²SCAN+rVV10": {"outcomes": {"50 to 75 °C": "no growth of Cu, with solid C favoured", "100 to 125 °C": "no growth of Cu, with solid CuO favoured", "150 to 175 °C": "unlimited growth, with solid CuO favoured", "200 °C": "unlimited growth, with solid C favoured", "225 to 250 °C": "unlimited growth, with solid Cu3N (which is unstable to its elements at 300 °C, and so stands for an impure film) favoured", "275 to 375 °C": "unlimited growth", "400 to 650 °C": "unlimited growth, with solid C favoured"}, "°C": [100, 150, 200, 250, 300, 350, 400], "Cu in a cycle": [0, 0.17, 0.99, 540, 28000, 150000, 240000], "Cu from the precursor alone, with no sink for its carbon": [1.7, 37, 81, 1800, 33000, 170000, 240000], "Cu from the precursor alone, if its residues can form solids, and its carbon graphite, with no barrier": [1.7, 37, 81, 1800, 33000, 170000, 240000], "still_changing_in_the_last_cycle": "175 to 250 °C", "C left in broken ligands by its first dose": [0.32, 1.7, 4.7, 1.5, 1.5, 2.0, 4.1], "at_125_°C_where_the_cycles_give_no_growth": {"left_on_each_nm2": {"O*": 8.9, "N*": 5.0, "CuO(Me-amd)*": 0.25}, "most_limiting_step": "The face is still slowly filling with C and N, of which the doses remove less than they bring."}}, "optB88-vdW": {"outcomes": {"50 to 175 °C": "no growth of Cu, with solid CuO favoured", "200 to 400 °C": "unlimited growth", "425 to 500 °C": "unlimited growth, with solid C favoured", "525 to 650 °C": "unlimited growth"}, "°C": [100, 150, 200, 250, 300, 350, 400], "Cu in a cycle": [0, 0, 37, 500, 5600, 36000, 160000], "Cu from the precursor alone, with no sink for its carbon": [0.13, 1.8, 30, 490, 5600, 36000, 160000], "Cu from the precursor alone, if its residues can form solids, and its carbon graphite, with no barrier": [0.13, 1.8, 30, 490, 5600, 36000, 160000], "still_changing_in_the_last_cycle": "175 and 225 °C", "earlier_cycles_that_did_grow_where_the_last_doesn't,_if_ten_or_more": {"175 °C": 97}, "C left in broken ligands by its first dose": [0, 0.39, 0.29, 0.1, 0.036, 0.19, 0.43], "at_175_°C_where_the_cycles_give_no_growth": {"left_on_each_nm2": {"O*": 8.9, "N*": 4.3, "CN*": 0.86, "CuO(Me-amd)*": 0.49}, "most_limiting_step": "The face is still slowly filling with C and N, of which the doses remove less than they bring."}}, "RPBE": {"outcomes": {"50 to 375 °C": "no growth of Cu, with solid Cu2O favoured", "400 to 650 °C": "unlimited growth"}, "°C": [100, 150, 200, 250, 300, 350, 400], "Cu in a cycle": [0, 0, 0, 0, 0, 0.013, 0.17], "Cu from the precursor alone, with no sink for its carbon": [0, 0, 0, 0, 0, 0.012, 0.12], "Cu from the precursor alone, if its residues can form solids, and its carbon graphite, with no barrier": [0, 0, 0, 0, 0, 0.012, 0.12], "C left in broken ligands by its first dose": [0, 0, 0, 0, 0, 0, 0], "at_375_°C_where_the_cycles_give_no_growth": {"left_on_each_nm2": {"O*": 6.7}, "most_limiting_step": "Cu(Me-amd)(g) → Cu(Me-amd)*, in the dose and purge of [Cu(Me-amd)]2. Its barrier on the bare face is 0.00 eV. Made ten times faster both ways, it raises the growth a few cycles later from 0.05 to 0.5, the most of 11 tried that pile up no residue. Over the last 20 of 200 more cycles the mean growth is 0.5 with that haste, and 0.05 without."}}, "rev-vdW-DF2, if every adsorbate crowds every other": {"50 to 375 °C": "no growth of Cu, with solid CuO favoured", "400 to 500 °C": "no growth of Cu, with solid Cu2O favoured", "525 °C": "unlimited growth, with solid C favoured", "550 to 650 °C": "unlimited growth"}}, "one_simulated_cycle": {"about": "Cycle 100 of rev-vdW-DF2's simulation at 150 °C, on each nm². Only the largest amounts are given.", "doses": [{"dose": "[Cu(Me-amd)]2", "gases_given_off_less_taken_up": {"[Cu(Me-amd)]2(g)": -5.5, "CH3NC(CH3)NCO(g)": 5.1, "HMe-amd(g)": 4.6, "H2O(g)": 3.7, "H2(g)": 2.2, "CH3NC(CH3)NCH2(g)": 1.2, "CO(g)": 0.0062}, "left_after_its_purge": {"N*": 1.8, "CN*": 1.0, "CH3NC(CH3)NC*": 0.093}}, {"dose": "O2", "gases_given_off_less_taken_up": {"O2(g)": -4.5, "H2O(g)": 0.025, "CO2(g)": 0.02, "HCHO(g)": 0.0089}, "left_after_its_purge": {"O*": 8.9, "N*": 1.8, "CN*": 1.1, "CH3NC(CH3)NC*": 0.092}}], "atoms_still_piling_up_in_each_cycle": {"N": 0.014}}, "simulated_window_up_to_400_°C": {"rev-vdW-DF2": "none", "r²SCAN+rVV10": "none", "optB88-vdW": "none", "RPBE": "none", "agreement": "No functional has one.", "rev-vdW-DF2, if every adsorbate crowds every other": "none"}}